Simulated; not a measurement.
{"material": "ZrNi₂Si₂ on GaN(0001)", "family": "contacts to nitride semiconductors", "design": {"semiconductor": "GaN", "face": "(0001)", "contact": "ZrNi2Si2"}, "name": "ZrNi₂Si₂ on GaN(0001)", "semiconductor": "GaN", "semiconductor_face": "(0001)", "contact": "ZrNi2Si2", "contact_structure": "relaxed from COD 1530965", "contact_space_group": "I4/mmm", "spin": "none, so any magnetic order is left out", "terminating_element": null, "segregated_element": null, "method": "Periodic cells of alternating semiconductor and contact, each with two interfaces and its own orientation of the contact, which takes the strain. The learned potential PET-MAD chose each cell's endings and arrangement. Our DFT code then relaxed all but the semiconductor's middle in r²SCAN (PAW, 480 eV). A barrier joins r²SCAN's Fermi level to the bulk's HSE06 band edges through the electrostatic potential in that middle, with spin–orbit coupling in the valence edge. It is the named face's, and the interface energy is the mean of that face's and the opposite one's. The interface energy is against the bulk semiconductor and the strained contact, whose strain energy is the learned potential's, at the chemical potentials given, which are in the middle of any range that is left free, and against the pure element for any added atoms. That with no reservoir has each cell at the potentials that favour it least, of those that the two crystals allow. A relaxation has settled once its forces are under 0.12 eV/Å and the next step promises under 0.03 eV, or once they are under 0.35 eV/Å and two steps have gained under 0.03 eV.", "check_against_measurements": {"summary": "This method failed its comparison with measurements on such contacts. Against published electron barriers of 13 contacts on GaN and AlN, it was 1.16 eV off (root mean square), though studies of n-type and p-type layers differ by more than that among themselves. Within one study, the difference between two contacts was 1.00 eV off, which is worse than the 0.42 eV of predicting none. AlGaN₂, BN, most compounds and interface energies are unchecked. That comparison came before the search was made to favour stoichiometric faces, and a rerun of most of its cases was still worse than predicting none. The calculated gaps of GaN and AlN are 3.15 and 5.61 eV, against a measured 3.43 (Liu et al., MRS Proceedings) and 6.02 (Physical Review B 82, 075208, 2010). So these values are this method's, and aren't known to be a real contact's.", "properties": {}}, "notes": ["with one cell, the barrier is that of the arrangement found, and another search could give a different one", "on this polar face the barrier is rough, as the potential's slope in the semiconductor's middle is followed in a straight line to the face", "every interface is clean and at 0 K; the search lets the outer 3 to 4 Å of each crystal mix, which for a reactive metal can take up most or all of the contact, as that may be only 11 Å thick", "the search is short and can miss the lowest arrangement, and the barriers have no image lowering or band bending", "the k-mesh is shifted to leave out the zone's centre, so states at a band's very edge aren't sampled; a negative barrier means that the Fermi level lies in the band, and its size is rough", "VASP supplied the band edges' small steps from the k-mesh to the true extrema, and the spin–orbit shift", "in choosing the cells, any more or less N than a stoichiometric face has was priced at whichever end of the semiconductor's range of chemical potentials favours it least", "the search could add or remove outer atoms, so the element that meets the contact needn't be the one that usually ends this face"], "caution": "Some of these results are doubtful; see the notes after them.", "electron_barrier_eV": 0.57, "hole_barrier_eV": 2.59, "hse06_band_gap_eV": 3.15, "interface_energy_J_per_m2": 0.6, "interface_energy_with_no_reservoir_J_per_m2": 1.62, "values_are": "means over the cells", "cells_without_a_result": 0, "barrier_standard_error_eV": 0.27, "barrier_standard_error_is": "from the 0.27 eV by which such a contact's cells usually scatter", "chemical_potentials_against_the_elements_eV": {"Ga": -0.65, "N": -0.65, "Zr": -1.41, "Ni": -0.71, "Si": -0.71}, "cells": [{"contact_face": "(110)", "contact_strains_percent": [4.1, -0.8], "area_angstrom2": 26.4, "formula": "Ga24N27Ni10Si12Zr6", "electron_barrier_eV": 0.57, "hole_barrier_eV": 2.59, "interface_energy_J_per_m2": 0.6, "rough_electron_barrier_at_the_opposite_face_eV": 0.14, "k_mesh": [6, 6, 1], "largest_force_eV_per_angstrom": 0.082, "relaxation_settled": true, "thickest_mixed_layer_angstrom": 0.0, "contact_atoms": 28, "contact_atoms_over_3.6_angstrom_from_the_semiconductors": 18, "structure_from_the_learned_potential": {"lattice_angstrom": [[0.0, 5.523, 0.0], [-4.783, -2.761, 0.0], [1.584, 1.891, 36.971]], "species": ["Si", "Si", "Zr", "Ni", "Ni", "Zr", "Si", "Si", "N", "N", "N", "Ga", "Ga", "Ga", "N", "N", "N", "Ga", "Ga", "Ga", "N", "N", "N", "Ga", "Ga", "Ga", "N", "N", "N", "Ga", "Ga", "Ga", "N", "N", "N", "Ga", "Ga", "Ga", "N", "N", "N", "Ga", "Ga", "Ga", "N", "N", "N", "Ga", "Ga", "Ga", "N", "N", "Ga", "Ga", "Ga", "N", "N", "N", "N", "Si", "Si", "Zr", "Ni", "Ni", "Si", "Si", "Zr", "Ni", "Ni", "Zr", "Si", "Si", "Ni", "Ni", "Zr", "Si", "Si", "Ni", "Ni"], "cartesian_positions_angstrom": [[-3.598, 2.758, -15.339], [-1.175, -0.003, -15.339], [-4.776, -0.006, -15.293], [-2.382, 1.38, -13.916], [-2.387, -1.383, -13.917], [-4.776, -2.747, -12.878], [-3.499, 0.001, -12.519], [-1.27, 2.763, -12.519], [-3.206, -0.001, -10.724], [-1.566, 2.76, -10.725], [-4.778, -2.757, -10.708], [-1.585, -0.911, -10.06], [-3.187, 1.85, -10.06], [-4.778, -0.945, -10.004], [-1.597, -0.92, -8.128], [-3.178, 1.842, -8.128], [-4.779, -0.917, -8.092], [-4.779, 2.756, -7.454], [-3.181, 0.006, -7.447], [-1.595, 2.767, -7.447], [-3.185, 0.002, -5.516], [0.002, -0.002, -5.52], [-1.594, 2.763, -5.516], [0.002, 1.841, -4.861], [-1.592, -0.919, -4.857], [-3.187, 1.842, -4.857], [0.0, 1.841, -2.917], [-1.594, -0.92, -2.917], [-3.188, 1.841, -2.917], [-3.188, 0.0, -2.277], [0.0, 0.0, -2.277], [-1.594, 2.761, -2.277], [-3.188, 0.0, -0.32], [0.0, 0.0, -0.32], [-1.594, 2.761, -0.32], [0.0, 1.841, 0.32], [-1.594, -0.92, 0.32], [-3.188, 1.841, 0.32], [0.0, 1.841, 2.277], [-1.594, -0.92, 2.277], [-3.188, 1.841, 2.277], [-3.188, 0.0, 2.917], [0.0, 0.0, 2.917], [-1.594, 2.761, 2.917], [-3.19, 0.003, 4.878], [0.002, -0.002, 4.886], [-1.599, 2.759, 4.886], [0.003, 1.844, 5.492], [-1.599, -0.918, 5.492], [-3.189, 1.835, 5.512], [0.004, 1.847, 7.456], [-1.605, -0.915, 7.456], [-1.587, 2.771, 8.065], [-0.013, 0.009, 8.06], [-3.192, -0.02, 8.111], [-3.19, 1.828, 7.514], [-3.194, -0.243, 10.15], [-1.423, 2.882, 10.032], [-0.183, 0.12, 10.022], [-4.828, -0.903, 10.731], [-1.555, -0.894, 10.73], [-3.191, 1.843, 11.294], [-0.774, 0.549, 12.53], [-0.83, 3.308, 12.526], [-2.03, 1.887, 13.82], [-4.36, 1.887, 13.817], [-3.191, -0.875, 13.782], [-0.802, 3.268, 15.142], [-0.801, 0.506, 15.144], [-3.192, 1.89, 16.432], [-2.035, -0.873, 16.43], [-4.354, -0.872, 16.429], [-0.801, 0.508, 17.745], [-0.8, 3.27, 17.746], [-3.191, -0.872, 19.029], [-2.031, 1.888, 19.055], [-4.356, 1.889, 19.056], [-0.802, 3.27, 20.361], [-0.8, 0.508, 20.362]]}, "structure_relaxed_in_r2scan": {"lattice_angstrom": [[0.0, 5.523, 0.0], [-4.783, -2.761, 0.0], [1.594, 1.877, 37.016]], "species": ["Si", "Si", "Zr", "Ni", "Ni", "Zr", "Si", "Si", "N", "N", "N", "Ga", "Ga", "Ga", "N", "N", "N", "Ga", "Ga", "Ga", "N", "N", "N", "Ga", "Ga", "Ga", "N", "N", "N", "Ga", "Ga", "Ga", "N", "N", "N", "Ga", "Ga", "Ga", "N", "N", "N", "Ga", "Ga", "Ga", "N", "N", "N", "Ga", "Ga", "Ga", "N", "N", "Ga", "Ga", "Ga", "N", "N", "N", "N", "Si", "Si", "Zr", "Ni", "Ni", "Si", "Si", "Zr", "Ni", "Ni", "Zr", "Si", "Si", "Ni", "Ni", "Zr", "Si", "Si", "Ni", "Ni"], "cartesian_positions_angstrom": [[-3.596, 2.765, -15.341], [-1.183, 0.012, -15.341], [-4.783, 0.007, -15.385], [-2.392, 1.386, -13.887], [-2.385, -1.376, -13.894], [-4.781, -2.75, -12.881], [-3.536, -0.001, -12.516], [-1.242, 2.764, -12.517], [-3.207, -0.008, -10.699], [-1.572, 2.754, -10.7], [-4.781, -2.759, -10.688], [-1.59, -0.918, -10.073], [-3.188, 1.843, -10.074], [-4.781, -0.945, -10.007], [-1.598, -0.921, -8.114], [-3.182, 1.84, -8.115], [-4.781, -0.92, -8.073], [-4.781, 2.753, -7.463], [-3.182, 0.004, -7.456], [-1.598, 2.765, -7.456], [-3.186, 0.001, -5.508], [0.001, -0.004, -5.512], [-1.595, 2.763, -5.508], [0.001, 1.84, -4.87], [-1.593, -0.92, -4.865], [-3.188, 1.841, -4.865], [0.0, 1.841, -2.917], [-1.594, -0.92, -2.917], [-3.188, 1.841, -2.917], [-3.188, 0.0, -2.277], [0.0, 0.0, -2.277], [-1.594, 2.761, -2.277], [-3.188, 0.0, -0.32], [0.0, 0.0, -0.32], [-1.594, 2.761, -0.32], [0.0, 1.841, 0.32], [-1.594, -0.92, 0.32], [-3.188, 1.841, 0.32], [0.0, 1.841, 2.277], [-1.594, -0.92, 2.277], [-3.188, 1.841, 2.277], [-3.188, 0.0, 2.917], [0.0, 0.0, 2.917], [-1.594, 2.761, 2.917], [-3.19, 0.007, 4.864], [0.003, -0.001, 4.871], [-1.6, 2.76, 4.872], [0.002, 1.845, 5.497], [-1.599, -0.916, 5.497], [-3.19, 1.837, 5.524], [0.004, 1.85, 7.44], [-1.604, -0.911, 7.441], [-1.584, 2.776, 8.078], [-0.016, 0.015, 8.081], [-3.191, -0.02, 8.129], [-3.192, 1.832, 7.504], [-3.193, -0.255, 10.112], [-1.405, 2.902, 10.016], [-0.199, 0.141, 10.021], [-4.818, -0.882, 10.748], [-1.571, -0.887, 10.748], [-3.197, 1.885, 11.337], [-0.806, 0.548, 12.519], [-0.8, 3.311, 12.523], [-2.019, 1.886, 13.832], [-4.368, 1.89, 13.833], [-3.191, -0.912, 13.774], [-0.797, 3.261, 15.141], [-0.803, 0.506, 15.144], [-3.192, 1.882, 16.456], [-2.024, -0.878, 16.436], [-4.355, -0.88, 16.439], [-0.797, 0.501, 17.752], [-0.801, 3.264, 17.756], [-3.188, -0.876, 19.049], [-2.018, 1.878, 19.07], [-4.361, 1.887, 19.07], [-0.796, 3.263, 20.39], [-0.796, 0.504, 20.4]]}}], "notes_on_the_results": {"notes": ["in cell 1 the two interfaces together hold much more N than the semiconductor's formula gives, as the search could add and remove atoms; a real contact with less N to draw on could have another barrier", "the search could add or remove atoms at the chemical potentials given, as if from a reservoir, and the interface energy includes what that gained; had the two crystals been their only source, with pure elements left over, the same cells would give 1.62 J/m², or less if those elements reacted in turn"]}, "run_times": ["structure search with the learned potential PET-MAD, 2 runs (79 to 133 atoms): 560 to 687 s each on 16 vCPUs (AMD EPYC).", "r²SCAN relaxation in our DFT code (79 atoms): 207 s on 16 vCPUs (Intel Xeon).", "r²SCAN single point in our DFT code (79 atoms): 429 s on 16 vCPUs (Intel Xeon)."]}